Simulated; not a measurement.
{"series": "Ions by the loss of Me from MHMe, in the gas", "what_changes": "the central atom, M", "about": "These values are gathered from the members' own records, and the series may have further members that aren't given here. A pair of members is compared in the methods that have both. The methods disagree on it if two put it in opposite orders, each by more than any stated margin, and it's otherwise too close to tell if one is within that margin. Signs are counted likewise. A percentage is null where the mean size is within the margin. Agreement between methods doesn't show that they're right.", "quantities": [{"quantity": "the threshold at 0 K of dissociative attachment, with the electron on what is lost, in eV", "methods_and_checks": ["A threshold is the least energy that an electron has to bring for the parts at rest, with no barrier or resonance calculated, and a negative one means that the step gives out energy. Single points in PySCF, in a triple-zeta basis with diffuse functions (quadruple zeta for CCSD(T)), on ωB97X-D3(BJ) structures, with a shared spin–orbit shift and, unless the value is vertical, zero-point energy. A member may never have been made. Each ion has the lowest form that any start reached. Other isomers weren't searched for, and may lie lower. Thresholds of attachment aren't checked against measurements."], "members": [{"member": "e⁻ + ZnHMe → ZnH + CH3⁻", "ωB97M-V": 3.1, "PBE0-D3(BJ)": 3.09, "r²SCAN-D4": 3.04, "B2GP-PLYP-D3(BJ)": 3.12, "CCSD(T)": 3.18}, {"member": "e⁻ + BHMe → BH + CH3⁻", "ωB97M-V": 3.51, "PBE0-D3(BJ)": 3.96, "r²SCAN-D4": 4.04, "B2GP-PLYP-D3(BJ)": 3.69, "CCSD(T)": 3.37}, {"member": "e⁻ + AlHMe → AlH + CH3⁻", "ωB97M-V": 1.79, "PBE0-D3(BJ)": 2.14, "r²SCAN-D4": 2.23, "B2GP-PLYP-D3(BJ)": 1.99, "CCSD(T)": 1.86}, {"member": "e⁻ + GaHMe → GaH + CH3⁻", "ωB97M-V": 1.38, "PBE0-D3(BJ)": 1.6, "r²SCAN-D4": 1.64, "B2GP-PLYP-D3(BJ)": 1.51, "CCSD(T)": 1.36}, {"member": "e⁻ + InHMe → InH + CH3⁻", "ωB97M-V": 1.1, "PBE0-D3(BJ)": 1.23, "r²SCAN-D4": 1.24, "B2GP-PLYP-D3(BJ)": 1.1, "CCSD(T)": 1.0}, {"member": "e⁻ + SiHMe → SiH + CH3⁻", "ωB97M-V": 3.14, "PBE0-D3(BJ)": 3.12, "r²SCAN-D4": 3.03, "B2GP-PLYP-D3(BJ)": 3.08, "CCSD(T)": 3.05}, {"member": "e⁻ + GeHMe → GeH + CH3⁻", "ωB97M-V": 2.64, "PBE0-D3(BJ)": 2.72, "r²SCAN-D4": 2.64, "B2GP-PLYP-D3(BJ)": 2.69, "CCSD(T)": 2.63}, {"member": "e⁻ + SnHMe → SnH + CH3⁻", "ωB97M-V": 2.25, "PBE0-D3(BJ)": 2.33, "r²SCAN-D4": 2.24, "B2GP-PLYP-D3(BJ)": 2.31, "CCSD(T)": 2.25}, {"member": "e⁻ + PHMe → PH + CH3⁻", "ωB97M-V": 2.87, "PBE0-D3(BJ)": 2.94, "r²SCAN-D4": 2.85, "B2GP-PLYP-D3(BJ)": 2.83, "CCSD(T)": 2.74}, {"member": "e⁻ + AsHMe → AsH + CH3⁻", "ωB97M-V": 2.46, "PBE0-D3(BJ)": 2.58, "r²SCAN-D4": 2.5, "B2GP-PLYP-D3(BJ)": 2.48, "CCSD(T)": 2.37}, {"member": "e⁻ + SbHMe → SbH + CH3⁻", "ωB97M-V": 2.18, "PBE0-D3(BJ)": 2.28, "r²SCAN-D4": 2.18, "B2GP-PLYP-D3(BJ)": 2.2, "CCSD(T)": 2.09}, {"member": "e⁻ + SeHMe → SeH + CH3⁻", "ωB97M-V": 2.57, "PBE0-D3(BJ)": 2.72, "r²SCAN-D4": 2.61, "B2GP-PLYP-D3(BJ)": 2.62, "CCSD(T)": 2.57}, {"member": "e⁻ + TeHMe → TeH + CH3⁻", "ωB97M-V": 2.13, "PBE0-D3(BJ)": 2.28, "r²SCAN-D4": 2.16, "B2GP-PLYP-D3(BJ)": 2.18, "CCSD(T)": 2.12}], "agreement": {"margin": 0.05, "all methods": {"on_each_member's_sign": {"agree": 13, "disagree": 0}, "on_each_pair's_order": {"agree": 70, "disagree": 1, "too_close_to_tell": 7}}, "PBE0-D3(BJ) against ωB97M-V": {"on_each_member's_sign": {"agree": 13, "disagree": 0}, "on_each_pair's_order": {"agree": 73, "disagree": 0, "too_close_to_tell": 5}, "mean_difference": 0.144, "mean_absolute_difference_as_percent_of_the_mean_size": 6.2, "mean_absolute_difference_in_changes_between_members_as_percent_of_their_mean_size": 17.5}, "r²SCAN-D4 against ωB97M-V": {"on_each_member's_sign": {"agree": 13, "disagree": 0}, "on_each_pair's_order": {"agree": 72, "disagree": 1, "too_close_to_tell": 5}, "mean_difference": 0.0985, "mean_absolute_difference_as_percent_of_the_mean_size": 5.4, "mean_absolute_difference_in_changes_between_members_as_percent_of_their_mean_size": 25.1}, "B2GP-PLYP-D3(BJ) against ωB97M-V": {"on_each_member's_sign": {"agree": 13, "disagree": 0}, "on_each_pair's_order": {"agree": 76, "disagree": 0, "too_close_to_tell": 2}, "mean_difference": 0.0523, "mean_absolute_difference_as_percent_of_the_mean_size": 2.8, "mean_absolute_difference_in_changes_between_members_as_percent_of_their_mean_size": 10.6}, "CCSD(T) against ωB97M-V": {"on_each_member's_sign": {"agree": 13, "disagree": 0}, "on_each_pair's_order": {"agree": 76, "disagree": 0, "too_close_to_tell": 2}, "mean_difference": -0.0408, "mean_absolute_difference_as_percent_of_the_mean_size": 2.7, "mean_absolute_difference_in_changes_between_members_as_percent_of_their_mean_size": 10.1}}}, {"quantity": "the threshold at 0 K of dissociative ionisation, in eV", "methods_and_checks": ["A threshold is the least energy that an electron has to bring for the parts at rest, with no barrier or resonance calculated, and a negative one means that the step gives out energy. Single points in PySCF, in a triple-zeta basis with diffuse functions (quadruple zeta for CCSD(T)), on ωB97X-D3(BJ) structures, with a shared spin–orbit shift and, unless the value is vertical, zero-point energy. A member may never have been made. Each ion has the lowest form that any start reached. Other isomers weren't searched for, and may lie lower. The check that follows covers only the members that are marked as within it. On 16 measured thresholds of dissociative ionisation (of halomethanes, three hydrides and three carbonyls), ωB97M-V is off by a mean of 0.25 eV (2.1%), which passes the limit of 3% that was set beforehand, as do its trends."], "members": [{"member": "e⁻ + ZnHMe → ZnH⁺ + CH3 + 2 e⁻", "ωB97M-V": 10.97, "PBE0-D3(BJ)": 10.95, "r²SCAN-D4": 11.02, "B2GP-PLYP-D3(BJ)": 10.94, "CCSD(T)": 11.04}, {"member": "e⁻ + BHMe → BH⁺ + CH3 + 2 e⁻", "ωB97M-V": 13.3, "PBE0-D3(BJ)": 13.42, "r²SCAN-D4": 13.27, "B2GP-PLYP-D3(BJ)": 13.16, "CCSD(T)": 13.21}, {"member": "e⁻ + AlHMe → AlH⁺ + CH3 + 2 e⁻", "ωB97M-V": 10.04, "PBE0-D3(BJ)": 10.19, "r²SCAN-D4": 10.11, "B2GP-PLYP-D3(BJ)": 10.05, "CCSD(T)": 10.2}, {"member": "e⁻ + GaHMe → GaH⁺ + CH3 + 2 e⁻", "ωB97M-V": 9.88, "PBE0-D3(BJ)": 9.88, "r²SCAN-D4": 9.85, "B2GP-PLYP-D3(BJ)": 9.81, "CCSD(T)": 9.91}, {"member": "e⁻ + InHMe → InH⁺ + CH3 + 2 e⁻", "ωB97M-V": 9.17, "PBE0-D3(BJ)": 9.07, "r²SCAN-D4": 8.99, "B2GP-PLYP-D3(BJ)": 9.0, "CCSD(T)": 9.09}, {"member": "e⁻ + SiHMe → SiH⁺ + CH3 + 2 e⁻", "ωB97M-V": 10.92, "PBE0-D3(BJ)": 11.13, "r²SCAN-D4": 11.11, "B2GP-PLYP-D3(BJ)": 10.9, "CCSD(T)": 11.02}, {"member": "e⁻ + GeHMe → GeH⁺ + CH3 + 2 e⁻", "ωB97M-V": 10.37, "PBE0-D3(BJ)": 10.49, "r²SCAN-D4": 10.5, "B2GP-PLYP-D3(BJ)": 10.38, "CCSD(T)": 10.45}, {"member": "e⁻ + SnHMe → SnH⁺ + CH3 + 2 e⁻", "ωB97M-V": 9.58, "PBE0-D3(BJ)": 9.61, "r²SCAN-D4": 9.58, "B2GP-PLYP-D3(BJ)": 9.53, "CCSD(T)": 9.6}, {"member": "e⁻ + PHMe → PH⁺ + CH3 + 2 e⁻", "ωB97M-V": 12.88, "PBE0-D3(BJ)": 13.12, "r²SCAN-D4": 13.1, "B2GP-PLYP-D3(BJ)": 12.84, "CCSD(T)": 12.92}, {"member": "e⁻ + AsHMe → AsH⁺ + CH3 + 2 e⁻", "ωB97M-V": 11.95, "PBE0-D3(BJ)": 12.14, "r²SCAN-D4": 12.17, "B2GP-PLYP-D3(BJ)": 11.92, "CCSD(T)": 11.98}, {"member": "e⁻ + SbHMe → SbH⁺ + CH3 + 2 e⁻", "ωB97M-V": 10.81, "PBE0-D3(BJ)": 10.92, "r²SCAN-D4": 10.89, "B2GP-PLYP-D3(BJ)": 10.73, "CCSD(T)": 10.77}, {"member": "e⁻ + SeHMe → SeH⁺ + CH3 + 2 e⁻", "ωB97M-V": 12.4, "PBE0-D3(BJ)": 12.42, "r²SCAN-D4": 12.3, "B2GP-PLYP-D3(BJ)": 12.29, "CCSD(T)": 12.37}, {"member": "e⁻ + TeHMe → TeH⁺ + CH3 + 2 e⁻", "ωB97M-V": 11.25, "PBE0-D3(BJ)": 11.26, "r²SCAN-D4": 11.08, "B2GP-PLYP-D3(BJ)": 11.12, "CCSD(T)": 11.17}], "agreement": {"margin": 0.05, "all methods": {"on_each_member's_sign": {"agree": 13, "disagree": 0}, "on_each_pair's_order": {"agree": 75, "disagree": 0, "too_close_to_tell": 3}}, "PBE0-D3(BJ) against ωB97M-V": {"on_each_member's_sign": {"agree": 13, "disagree": 0}, "on_each_pair's_order": {"agree": 76, "disagree": 0, "too_close_to_tell": 2}, "mean_difference": 0.0831, "mean_absolute_difference_as_percent_of_the_mean_size": 0.9, "mean_absolute_difference_in_changes_between_members_as_percent_of_their_mean_size": 7.9}, "r²SCAN-D4 against ωB97M-V": {"on_each_member's_sign": {"agree": 13, "disagree": 0}, "on_each_pair's_order": {"agree": 76, "disagree": 0, "too_close_to_tell": 2}, "mean_difference": 0.0346, "mean_absolute_difference_as_percent_of_the_mean_size": 1.0, "mean_absolute_difference_in_changes_between_members_as_percent_of_their_mean_size": 10.6}, "B2GP-PLYP-D3(BJ) against ωB97M-V": {"on_each_member's_sign": {"agree": 13, "disagree": 0}, "on_each_pair's_order": {"agree": 77, "disagree": 0, "too_close_to_tell": 1}, "mean_difference": -0.0654, "mean_absolute_difference_as_percent_of_the_mean_size": 0.6, "mean_absolute_difference_in_changes_between_members_as_percent_of_their_mean_size": 4.5}, "CCSD(T) against ωB97M-V": {"on_each_member's_sign": {"agree": 13, "disagree": 0}, "on_each_pair's_order": {"agree": 77, "disagree": 0, "too_close_to_tell": 1}, "mean_difference": 0.0162, "mean_absolute_difference_as_percent_of_the_mean_size": 0.6, "mean_absolute_difference_in_changes_between_members_as_percent_of_their_mean_size": 6.0}}}, {"quantity": "the threshold at 0 K of dissociative attachment, with the electron on what remains, in eV", "methods_and_checks": ["A threshold is the least energy that an electron has to bring for the parts at rest, with no barrier or resonance calculated, and a negative one means that the step gives out energy. Single points in PySCF, in a triple-zeta basis with diffuse functions (quadruple zeta for CCSD(T)), on ωB97X-D3(BJ) structures, with a shared spin–orbit shift and, unless the value is vertical, zero-point energy. A member may never have been made. Each ion has the lowest form that any start reached. Other isomers weren't searched for, and may lie lower. Thresholds of attachment aren't checked against measurements."], "members": [{"member": "e⁻ + ZnHMe → ZnH⁻ + CH3", "ωB97M-V": 2.33, "PBE0-D3(BJ)": 2.25, "r²SCAN-D4": 2.17, "B2GP-PLYP-D3(BJ)": 2.35, "CCSD(T)": 2.38}, {"member": "e⁻ + BHMe → BH⁻ + CH3", "ωB97M-V": 3.43, "PBE0-D3(BJ)": 3.51, "r²SCAN-D4": 3.39, "B2GP-PLYP-D3(BJ)": 3.49, "CCSD(T)": 3.32}, {"member": "e⁻ + AlHMe → AlH⁻ + CH3", "ωB97M-V": 1.79, "PBE0-D3(BJ)": 1.74, "r²SCAN-D4": 1.68, "B2GP-PLYP-D3(BJ)": 1.83, "CCSD(T)": 1.7}, {"member": "e⁻ + GaHMe → GaH⁻ + CH3", "ωB97M-V": 1.38, "PBE0-D3(BJ)": 1.32, "r²SCAN-D4": 1.21, "B2GP-PLYP-D3(BJ)": 1.39, "CCSD(T)": 1.31}, {"member": "e⁻ + InHMe → InH⁻ + CH3", "ωB97M-V": 0.89, "PBE0-D3(BJ)": 0.78, "r²SCAN-D4": 0.66, "B2GP-PLYP-D3(BJ)": 0.81, "CCSD(T)": 0.76}, {"member": "e⁻ + SiHMe → SiH⁻ + CH3", "ωB97M-V": 2.07, "PBE0-D3(BJ)": 1.7, "r²SCAN-D4": 1.44, "B2GP-PLYP-D3(BJ)": 1.89, "CCSD(T)": 1.86}, {"member": "e⁻ + GeHMe → GeH⁻ + CH3", "ωB97M-V": 1.63, "PBE0-D3(BJ)": 1.43, "r²SCAN-D4": 1.16, "B2GP-PLYP-D3(BJ)": 1.57, "CCSD(T)": 1.52}, {"member": "e⁻ + SnHMe → SnH⁻ + CH3", "ωB97M-V": 1.22, "PBE0-D3(BJ)": 1.05, "r²SCAN-D4": 0.79, "B2GP-PLYP-D3(BJ)": 1.18, "CCSD(T)": 1.13}, {"member": "e⁻ + PHMe → PH⁻ + CH3", "ωB97M-V": 1.9, "PBE0-D3(BJ)": 1.91, "r²SCAN-D4": 1.74, "B2GP-PLYP-D3(BJ)": 1.88, "CCSD(T)": 1.83}, {"member": "e⁻ + AsHMe → AsH⁻ + CH3", "ωB97M-V": 1.47, "PBE0-D3(BJ)": 1.48, "r²SCAN-D4": 1.32, "B2GP-PLYP-D3(BJ)": 1.46, "CCSD(T)": 1.41}, {"member": "e⁻ + SbHMe → SbH⁻ + CH3", "ωB97M-V": 0.97, "PBE0-D3(BJ)": 0.97, "r²SCAN-D4": 0.82, "B2GP-PLYP-D3(BJ)": 0.98, "CCSD(T)": 0.92}, {"member": "e⁻ + SeHMe → SeH⁻ + CH3", "ωB97M-V": 0.55, "PBE0-D3(BJ)": 0.56, "r²SCAN-D4": 0.37, "B2GP-PLYP-D3(BJ)": 0.51, "CCSD(T)": 0.5}, {"member": "e⁻ + TeHMe → TeH⁻ + CH3", "ωB97M-V": 0.21, "PBE0-D3(BJ)": 0.22, "r²SCAN-D4": 0.04, "B2GP-PLYP-D3(BJ)": 0.2, "CCSD(T)": 0.17}], "agreement": {"margin": 0.05, "all methods": {"on_each_member's_sign": {"agree": 12, "disagree": 0, "too_close_to_tell": 1}, "on_each_pair's_order": {"agree": 72, "disagree": 3, "too_close_to_tell": 3}}, "PBE0-D3(BJ) against ωB97M-V": {"on_each_member's_sign": {"agree": 13, "disagree": 0}, "on_each_pair's_order": {"agree": 75, "disagree": 1, "too_close_to_tell": 2}, "mean_difference": -0.0708, "mean_absolute_difference_as_percent_of_the_mean_size": 5.8, "mean_absolute_difference_in_changes_between_members_as_percent_of_their_mean_size": 13.7}, "r²SCAN-D4 against ωB97M-V": {"on_each_member's_sign": {"agree": 12, "disagree": 0, "too_close_to_tell": 1}, "on_each_pair's_order": {"agree": 73, "disagree": 3, "too_close_to_tell": 2}, "mean_difference": -0.235, "mean_absolute_difference_as_percent_of_the_mean_size": 15.4, "mean_absolute_difference_in_changes_between_members_as_percent_of_their_mean_size": 18.2}, "B2GP-PLYP-D3(BJ) against ωB97M-V": {"on_each_member's_sign": {"agree": 13, "disagree": 0}, "on_each_pair's_order": {"agree": 76, "disagree": 0, "too_close_to_tell": 2}, "mean_difference": -0.0231, "mean_absolute_difference_as_percent_of_the_mean_size": 2.9, "mean_absolute_difference_in_changes_between_members_as_percent_of_their_mean_size": 7.1}, "CCSD(T) against ωB97M-V": {"on_each_member's_sign": {"agree": 13, "disagree": 0}, "on_each_pair's_order": {"agree": 77, "disagree": 0, "too_close_to_tell": 1}, "mean_difference": -0.0792, "mean_absolute_difference_as_percent_of_the_mean_size": 5.7, "mean_absolute_difference_in_changes_between_members_as_percent_of_their_mean_size": 6.8}}}]}